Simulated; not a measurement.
{"defect": "a vacancy of O", "stack": "amorphous HfO₂ between TiN(001) electrodes with 5.2 more O per nm²", "series": ["A vacancy of O, in a stack of amorphous HfO₂ between TiN(001) electrodes with 5.2 more O per nm², by its depth", "A vacancy of O at the interface, for amorphous HfO₂ between electrodes, by the electrode"], "model": "The clean cell has 301 atoms and an area of 116 Å², with sides of 10.8 and 10.8 Å. It repeats the electrode and the oxide with no vacuum, so it's a shorted capacitor with two interfaces, whose outer planes of metal are 20.0 Å apart. The electrode is 5 atomic planes of rock-salt TiN(001). It has r²SCAN's lattice. The oxide has 6 O atoms beyond its formula for each interface. So thin a glass lies partly in layers along the electrodes. In r²SCAN this glass's bands lie about 0.3 eV higher in its middle than near its faces, which a charged defect feels, and which the given edges average out. The learned potential PET-MAD melted the oxide and cooled it over 19 ps to its bulk's density, with springs that kept the electrode whole and the layers from mixing. r²SCAN took the lowest of 3 such stacks, tried 14 local disturbances on it (none of the last round lowered it by over 0.06 eV), and relaxed its atoms and period. It is one model, and a real interface has many structures. A barrier comes from a straight line through the oxide's inner potentials, extended towards the metal, though in a glass they can bend. ", "method": "Plane-wave PAW DFT, with waves that fade out about a cutoff of 510 eV and end at 561, a shifted 2×2×1 k-mesh and 0.2 eV of Gaussian smearing, extrapolated to none. The meta-GGA r²SCAN relaxed all the atoms. The screened hybrid HSE06, the meta-GGA LAK and the GGA PBEsol are single points on its structures. Each functional's last run had a search for lower electronic states, and a free spin unless a note says otherwise. A hybrid gives the oxide the widest gap of these, and is the least suited to the metal. The learned potential PET-MAD relaxed 9 starts at this site. r²SCAN relaxed 2 of the resulting forms. Before r²SCAN's lowest form was chosen, another learned potential relaxed 64 distortions of the best so far, and r²SCAN relaxed 1 of the new forms that it gave. The lattice is the clean stack's. Every formation energy includes r²SCAN's step to a 4×4×1 mesh, which is +0.10 eV. The oxide's band edges are its bulk's in the same functional, lined up by the potential at its inner atoms. A glass's lie in the tails of its bands. The cell is neutral, so any charge on the defect comes from the electrodes, whose Fermi level sets it. Every value is for this cell's 8.6 × 10¹³ defects per cm², with no correction to a lone defect. Inside the oxide that density favours smaller charges, lowers a positive defect's levels and raises a negative one's. No value has vibrations or temperature.", "known_errors": "Against 10 measured barriers for electrons, in stacks with stoichiometric interfaces, HSE06 was 1.34 eV off on average (42% of their size), mostly too low. That failed our check, as it did no better between like cases than predicting no change. Against 8 measured barriers for electrons, in stacks with oxidised interfaces, HSE06 was 0.80 eV off on average (25% of their size), mostly too low. That failed our check, as it did no better between like cases than predicting no change. A defect's shift of the barrier had the measured sign in 9 of 9 cases in HSE06, as a median over sites, though 7 of those medians were under 0.1 eV. No formation energy or size of a shift was checked. Where this model's barriers differ from a real gate's, a defect inside the oxide can take another charge there, and its energy differs by about its charge times that. In r²SCAN, doubling the cell's area (at one k-point) lowered the formation energies of charged defects inside the oxide by 0.07 to 0.21 eV in HfO₂ (four cases, averaging 3.5% of their mean size) and by 0.4 to 0.5 eV in SiO₂ (three, 23%). It moved two in amorphous Al₂O₃ by −0.1 and +0.7 eV, the second of which had rebuilt the small cell's glass, and two at an interface by up to 0.06 eV. A harder search, from other random starts, agreed within 0.02 eV in 22 of 23 sampled cases, and lowered one O vacancy in a glass by 1.4 eV (23%). Both used only PET-MAD. Further starts from another learned potential lowered 5 of 50 cases by over 0.1 eV, by a median of 0.4 eV (19%) and up to 4.8, and the method says whether this case had those. No search annealed, so a lower form can still be missed, above all in a glass.", "notes": ["In r²SCAN O271 has left its site, 4.4 Å from the electrode's outer plane at interface 2, in the amorphous HfO₂, for a place 1.9 Å away and 2.8 Å from the electrode's outer plane at interface 2. So the values are of the defect together with that rearrangement.", "In r²SCAN the bonding also changed over 5 Å from the defect (Hf168–O289 and Hf203–O243), which is particular to this model, and the bands' shifts include that dipole. Atoms there moved by up to 0.7 Å, so in another cell the energy could differ by half an eV or more.", "The barrier's shift is this form's, and not the defect's in general. In r²SCAN another form, in which no atom has left its site, is 0.02 eV higher, and at this cell's density shifts it by −0.38 eV instead of −0.55."], "conventions": "A formation energy exchanges atoms with O₂ molecules. Edges and peaks count from the Fermi level, and the near atoms' places from the defect, with z rising through the oxide from interface 1 to 2. The barrier runs from the Fermi level to the oxide's conduction edge. The bands' shift fades towards a far electrode because the two are shorted. The barrier's shift follows that of the bands back to the nearer interface, and a positive one raises the electrode's effective work function. A peak is one in the density of Kohn–Sham states on the oxide's atoms near the defect, between −5 and +2.8 eV, and isn't a charge transition level. An orbital of both spins that lay wholly on those atoms would count as two states. The energy of moving this site's O atom elsewhere is the vacancy's formation energy plus that of the O in its new place, in a separate cell with r²SCAN's structure, so the two don't interact. A negative scavenging energy means that the electrode's interior would take it. An O that is added at the interface often takes another's site and pushes that one along it or into the oxide, so its energy depends on this model's structure.", "the_site_in_the_clean_stack_in_r²SCAN": [{"atom": "O248", "bonds_angstrom": ["Ti 1.82", "Hf 2.17", "Hf 2.34"], "bader_charge": -1.23}], "formation_energy_eV": {"HSE06": 4.49, "LAK": 4.89, "r²SCAN": 4.7, "PBEsol": 4.22}, "scavenging_energies_eV": {"on an inner site of the electrode's N, which is pushed towards the interface or into it": {"HSE06": 5.16, "LAK": 5.51, "r²SCAN": 5.18, "PBEsol": 4.53}}, "moving_its_O_to_the_nearer_interface_eV": {"HSE06": 3.0, "LAK": 3.27, "r²SCAN": 3.02, "PBEsol": 2.78}, "electron_barrier_of_the_clean_interface_eV": {"HSE06": 3.01, "LAK": 2.66, "r²SCAN": 2.6, "PBEsol": 2.3}, "shift_of_that_barrier_eV": {"HSE06": -0.62, "LAK": -0.57, "r²SCAN": -0.55, "PBEsol": -0.5}, "agreement_of_the_functionals": {"formation_energy": "the same sign in all, with a spread of 0.67 eV, or 15% of its mean size", "shift_of_the_barrier": "the same sign in all, with a spread of 0.12 eV, or 21% of its mean size"}, "relaxed_structure": {"r²SCAN": {"bonds_angstrom": {"Ti6": {"N28": 1.97, "N1": 2.05, "N3": 2.1, "N16": 2.12, "N4": 2.14}, "Hf146": {"O271": 1.96, "O276": 2.11, "O232": 2.12, "O300": 2.13, "O185": 2.19, "O156": 2.2, "N3": 2.57}, "Hf133": {"O153": 1.94, "O271": 1.97, "O296": 2.12, "O235": 2.16, "O299": 2.34, "O186": 2.36}}, "distances_across_the_vacancy_angstrom": {"Ti6–Hf146": {"now": 3.62, "clean": 3.35}, "Hf146–Hf133": {"now": 3.59, "clean": 3.4}, "Ti6–Hf133": {"now": 4.47, "clean": 3.91}}, "new_bonds_between_host_atoms_angstrom": {"Hf133–O186": 2.36, "Hf168–O259": 2.25}, "broken_bonds_angstrom": {"Hf168–O289": 2.88, "Hf177–O271": 3.69, "Hf203–O243": 2.95, "O271–Hf279": 4.14}, "largest_move_of_a_host_atom_angstrom": {"within 5 Å": 1.89, "beyond": 0.71}, "near_atoms_angstrom": {"O271": [0.1, -0.12, -0.78], "Hf146": [0.45, -2.03, -0.46], "Ti6": [-0.19, 0.27, 2.26], "Hf133": [0.96, 1.19, -1.96], "O232": [2.34, -1.41, 0.26], "N3": [0.22, -1.78, 2.09], "O296": [1.76, 2.2, -0.27], "O185": [-1.62, -2.39, 0.18], "N1": [1.82, 0.72, 2.21], "N4": [-2.28, -0.13, 2.19], "O153": [-0.56, 2.4, -2.12], "N16": [-0.64, 2.34, 2.2], "O276": [-0.71, -2.54, -2.14], "Ti19": [1.11, 2.88, 1.45], "Ti5": [2.29, -1.42, 2.11], "O301": [-2.7, 2.16, 0.15], "O299": [2.8, -0.25, -2.05], "O186": [0.04, 0.32, -3.94], "O156": [1.85, -3.16, -1.72], "O300": [0.45, -4.05, 0.24], "N28": [-0.22, 0.28, 4.24], "O235": [2.15, 1.85, -3.63]}}}, "electrons": {"HSE06": {"oxide_edges_nearest_the_defect_in_the_clean_stack_eV": {"valence": -2.54, "conduction": 3.01}, "those_edges_as_the_layer_of_defects_shifts_them_eV": {"valence": -2.83, "conduction": 2.73}, "peaks_that_it_adds_in_that_gap": "none found", "bader_electrons_gained_by_the_electrode": 0.81, "bader_charges": {"Ti6": 1.98, "Hf146": 2.72, "Hf133": 2.77}, "their_changes_from_the_clean_stack": {"Ti6": -0.14, "Hf146": -0.03, "Hf133": -0.02}, "spin_on_the_near_atoms_muB": 0.0, "shift_of_the_oxide's_bands_eV_by_distance_from_that_interface": {"5 Å": -0.33, "8 Å": -0.43, "10 Å": -0.35, "13 Å": -0.27, "16 Å": -0.17}}, "LAK": {"oxide_edges_nearest_the_defect_in_the_clean_stack_eV": {"valence": -1.92, "conduction": 2.66}, "those_edges_as_the_layer_of_defects_shifts_them_eV": {"valence": -2.19, "conduction": 2.4}, "peaks_that_it_adds_in_that_gap": [{"eV": 2.12, "state": "empty", "states_on_the_near_atoms": 0.5, "mostly_on": ["Hf146", "O276", "O271", "O299"]}], "bader_electrons_gained_by_the_electrode": 0.82, "bader_charges": {"Ti6": 1.98, "Hf146": 2.73, "Hf133": 2.77}, "their_changes_from_the_clean_stack": {"Ti6": -0.14, "Hf146": -0.02, "Hf133": -0.02}, "spin_on_the_near_atoms_muB": 0.0, "shift_of_the_oxide's_bands_eV_by_distance_from_that_interface": {"5 Å": -0.29, "8 Å": -0.39, "10 Å": -0.31, "13 Å": -0.24, "16 Å": -0.14}}, "r²SCAN": {"oxide_edges_nearest_the_defect_in_the_clean_stack_eV": {"valence": -1.84, "conduction": 2.6}, "those_edges_as_the_layer_of_defects_shifts_them_eV": {"valence": -2.1, "conduction": 2.35}, "peaks_that_it_adds_in_that_gap": [{"eV": 2.1, "state": "empty", "states_on_the_near_atoms": 0.5, "mostly_on": ["Hf146", "O276", "O271", "O299"]}], "bader_electrons_gained_by_the_electrode": 0.8, "bader_charges": {"Ti6": 1.92, "Hf146": 2.68, "Hf133": 2.72}, "their_changes_from_the_clean_stack": {"Ti6": -0.14, "Hf146": -0.02, "Hf133": -0.02}, "spin_on_the_near_atoms_muB": 0.0, "shift_of_the_oxide's_bands_eV_by_distance_from_that_interface": {"5 Å": -0.28, "8 Å": -0.38, "10 Å": -0.3, "13 Å": -0.24, "16 Å": -0.14}}, "PBEsol": {"oxide_edges_nearest_the_defect_in_the_clean_stack_eV": {"valence": -1.59, "conduction": 2.3}, "those_edges_as_the_layer_of_defects_shifts_them_eV": {"valence": -1.82, "conduction": 2.07}, "peaks_that_it_adds_in_that_gap": [{"eV": 1.95, "state": "empty", "states_on_the_near_atoms": 0.5, "mostly_on": ["Hf146", "O276", "O271", "O299"]}], "bader_electrons_gained_by_the_electrode": 0.74, "bader_charges": {"Ti6": 1.81, "Hf146": 2.56, "Hf133": 2.61}, "their_changes_from_the_clean_stack": {"Ti6": -0.14, "Hf146": -0.03, "Hf133": -0.02}, "spin_on_the_near_atoms_muB": 0.0, "shift_of_the_oxide's_bands_eV_by_distance_from_that_interface": {"5 Å": -0.25, "8 Å": -0.34, "10 Å": -0.27, "13 Å": -0.21, "16 Å": -0.12}}}, "run_times": ["search of the defect's forms with the learned potential PET-MAD, 5 runs (300 to 302 atoms): 137 to 530 s each on 16 vCPUs (AMD EPYC).", "relaxation with r²SCAN, 21 runs (300 to 302 atoms): 154 to 920 s each on 16 vCPUs (AMD EPYC, Intel Xeon).", "single point with r²SCAN, 12 runs (300 to 302 atoms): 286 to 1,299 s each on 32 vCPUs (AMD EPYC).", "relaxations with a learned potential, and not DFT, 5 runs (300 to 302 atoms): 12 to 15 s each on one shared H100.", "single point with HSE06, 5 runs (300 to 302 atoms): 246 to 475 s each on one H200.", "single point with LAK, 6 runs (300 to 302 atoms): 704 to 1,753 s each on 32 vCPUs (AMD EPYC).", "single point with PBEsol, 6 runs (300 to 302 atoms): 621 to 1,017 s each on 32 vCPUs (AMD EPYC).", "survey of an interstitial's places with the learned potential PET-MAD, 2 runs (302 atoms): 104 to 231 s each on 16 vCPUs (AMD EPYC, Intel Xeon).", "single point with HSE06 (302 atoms): 306 s on one H100."]}